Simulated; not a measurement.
{"material": "amorphous Al₀.₇B₀.₃O₁.₅ on 4H-SiC", "family": "amorphous insulators on GaN and silicon carbide", "design": {"channel": "4H-SiC", "host": "Al", "guest": "B", "share": 0.3, "nitrogen": 0}, "what": "one cell of amorphous Al₀.₇B₀.₃O₁.₅", "formula": "Al35B15O75", "method": "Quenched from the melt with the learned potential PET-MAD, which also gave the vibrations, and relaxed with its cell in r²SCAN (our DFT code). The gap with vibrations is from one snapshot, so its difference from the gap at rest is noisy. A gap is at Γ. It passes over one filled level for every 20 anions, and up to as many empty ones that are spread over fewer than ten atoms. The optical permittivity is from r²SCAN in VASP.", "check_against_measurements": {"summary": "Barriers for holes were compared with 18 photoemission values from three groups, mostly of simple oxides on GaN. A change of insulator within one group's values was 0.63 eV off, against 1.03 eV for predicting no change, but among the metal oxides alone it was hardly better than predicting no change. Barriers for electrons failed the same check (1.6 eV off, no better than no change), and oxynitrides, the interface's own dipole and the other properties are unchecked.", "properties": {"barrier for holes": {"bar": "missed, with an error in a change of 0.63 eV, where 0.5 was allowed and predicting no change gives 1.03", "least_change_taken_as_resolved": "0.65 eV"}}, "failed": {"barrier for electrons": "an error in a change of 1.63 eV, against a bar of 0.50 and 1.60 for predicting no change"}}, "known_limit": "Against 12 measured cases on GaN and SiC, ten of this method's conduction edges were within about 0.8 eV, as often high as low. MgO's was about 3 eV too low, and that of an oxide of Al and Ti 1.5 eV too high. So a change in the barrier for electrons between insulators was no better than predicting none.", "caveats": ["By our own rule, a cell is partly crystallised if its cations' strongest Bragg peak is over half a perfect crystal's. Glassy ones have 0.15 to 0.4 of it, and some lie between.", "The hybrid's gaps of these glasses can miss those of real films by about 2 eV either way. Silica's is 9.9 eV against a measured 8.9 (Afanas'ev and Stesmans, 2000), and MgO's barriers on GaN are 2.3 eV for holes and 0.1 for electrons, against a measured 1.2 and 2.8 (Supardan and colleagues, 2019)."], "quench_ps": 14.1, "partly_crystallised": false, "density_g_cm3": 2.483, "optical_permittivity_zz": 2.387, "gap_ev": {"r2scan": 4.685, "hse06": 5.781, "dielectric_dependent_pbe0": 8.218, "dielectric_dependent_pbe0_with_vibrations": 8.141}, "cations": {"Al": {"anions_around": 4.4, "median_bond_angstrom": 1.801}, "B": {"anions_around": 3.067, "median_bond_angstrom": 1.377}}, "largest_force_left_ev_angstrom": 0.028, "structure_from_learned_potential": {"lattice_angstrom": [[11.57, 0.0, 0.0], [0.0, 11.57, 0.0], [0.0, 0.0, 11.57]], "sites_fractional": [["O", 0.2446, 0.116, 0.8161], ["O", 0.652, 0.2729, 0.4562], ["O", 0.6382, 0.9767, 0.7751], ["O", 0.5961, 0.5148, 0.6963], ["Al", 0.746, 0.1419, 0.4449], ["B", 0.3915, 0.079, 0.5981], ["Al", 0.0297, 0.9579, 0.4416], ["Al", 0.4711, 0.2863, 0.0882], ["O", 0.2462, 0.7128, 0.9818], ["O", 0.4018, 0.6511, 0.3493], ["B", 0.2339, 0.8324, 0.4644], ["B", 0.3568, 0.3343, 0.8778], ["B", 0.7106, 0.3721, 0.4126], ["O", 0.8468, 0.6738, 0.2806], ["O", 0.9926, 0.537, 0.0771], ["O", 0.7476, 0.7646, 0.481], ["O", 0.5507, 0.4072, 0.0777], ["Al", 0.2446, 0.6363, 0.6498], ["Al", 0.2821, 0.8958, 0.2402], ["Al", 0.2884, 0.343, 0.3122], ["O", 0.0482, 0.1199, 0.7513], ["Al", 0.0173, 0.1912, 0.3427], ["Al", 0.7654, 0.9098, 0.5662], ["Al", 0.8429, 0.032, 0.0061], ["O", 0.2368, 0.7981, 0.3484], ["Al", 0.4577, 0.4587, 0.6724], ["Al", 0.1176, 0.8027, 0.8027], ["Al", 0.1541, 0.064, 0.1597], ["O", 0.5383, 0.1617, 0.1303], ["O", 0.8805, 0.1895, 0.4038], ["O", 0.7842, 0.6101, 0.6694], ["O", 0.7802, 0.4841, 0.8805], ["O", 0.2929, 0.4837, 0.3709], ["Al", 0.9119, 0.8016, 0.0203], ["O", 0.4146, 0.8377, 0.1878], ["B", 0.9574, 0.1597, 0.8189], ["O", 0.0216, 0.6916, 0.7333], ["O", 0.9771, 0.4932, 0.7765], ["Al", 0.6906, 0.5771, 0.7997], ["B", 0.5928, 0.7156, 0.9178], ["O", 0.1021, 0.3672, 0.1128], ["O", 0.5874, 0.8174, 0.3532], ["O", 0.9599, 0.6928, 0.496], ["Al", 0.2874, 0.8964, 0.6601], ["Al", 0.8676, 0.7884, 0.3865], ["Al", 0.9809, 0.6057, 0.2227], ["Al", 0.4982, 0.2621, 0.4776], ["O", 0.8301, 0.8421, 0.6913], ["B", 0.2904, 0.6503, 0.0704], ["O", 0.3358, 0.3227, 0.1652], ["O", 0.5453, 0.7948, 0.9824], ["O", 0.2595, 0.3725, 0.9282], ["O", 0.6046, 0.8719, 0.5598], ["O", 0.7983, 0.8883, 0.2694], ["O", 0.7704, 0.4954, 0.1466], ["O", 0.1352, 0.8754, 0.5112], ["O", 0.1619, 0.2655, 0.3466], ["O", 0.9933, 0.8877, 0.304], ["Al", 0.675, 0.5685, 0.5692], ["O", 0.3942, 0.9902, 0.9869], ["Al", 0.8967, 0.3855, 0.8384], ["Al", 0.6543, 0.9412, 0.2842], ["B", 0.0592, 0.5683, 0.7535], ["O", 0.1645, 0.6398, 0.5193], ["O", 0.8153, 0.8945, 0.9356], ["O", 0.7421, 0.3664, 0.2998], ["O", 0.2605, 0.0409, 0.2832], ["Al", 0.735, 0.8729, 0.8102], ["O", 0.3866, 0.5895, 0.0799], ["O", 0.5724, 0.6594, 0.4994], ["O", 0.3733, 0.5721, 0.6092], ["O", 0.7274, 0.107, 0.0615], ["O", 0.0906, 0.0917, 0.4381], ["O", 0.4143, 0.9888, 0.6739], ["Al", 0.3236, 0.1091, 0.9432], ["O", 0.9364, 0.1052, 0.9199], ["O", 0.1708, 0.5461, 0.7422], ["O", 0.2185, 0.1507, 0.0507], ["Al", 0.4164, 0.5463, 0.4616], ["Al", 0.8946, 0.7101, 0.6429], ["O", 0.7198, 0.0578, 0.5744], ["O", 0.5922, 0.6489, 0.1779], ["Al", 0.4952, 0.7311, 0.2664], ["O", 0.5993, 0.9673, 0.1419], ["O", 0.0463, 0.8151, 0.9358], ["O", 0.2505, 0.7637, 0.7323], ["O", 0.1595, 0.9463, 0.7452], ["B", 0.6244, 0.0886, 0.1101], ["Al", 0.7438, 0.6472, 0.1736], ["Al", 0.2394, 0.1377, 0.4078], ["O", 0.375, 0.241, 0.3916], ["B", 0.6196, 0.7757, 0.4773], ["Al", 0.4819, 0.9028, 0.0612], ["Al", 0.2241, 0.305, 0.059], ["Al", 0.2447, 0.6314, 0.3194], ["O", 0.8932, 0.9173, 0.4857], ["O", 0.4924, 0.1423, 0.5791], ["O", 0.8958, 0.2522, 0.78], ["B", 0.1486, 0.0657, 0.7746], ["Al", 0.5803, 0.0076, 0.6418], ["O", 0.9271, 0.4617, 0.2749], ["O", 0.8081, 0.6787, 0.0349], ["Al", 0.5268, 0.549, 0.0667], ["O", 0.6562, 0.0669, 0.353], ["O", 0.0828, 0.6242, 0.3415], ["O", 0.4114, 0.2414, 0.944], ["O", 0.5829, 0.5971, 0.931], ["O", 0.3295, 0.8277, 0.5296], ["Al", 0.8464, 0.522, 0.0145], ["B", 0.0659, 0.6502, 0.458], ["O", 0.1815, 0.9123, 0.1264], ["O", 0.9179, 0.9412, 0.1115], ["O", 0.4763, 0.4096, 0.5227], ["B", 0.8192, 0.4374, 0.2458], ["O", 0.726, 0.466, 0.4768], ["O", 0.668, 0.7336, 0.8258], ["Al", 0.1347, 0.7778, 0.0661], ["B", 0.9081, 0.9159, 0.2262], ["B", 0.0157, 0.4201, 0.0615], ["O", 0.4064, 0.3722, 0.7794], ["O", 0.2211, 0.6635, 0.1702], ["O", 0.2902, 0.085, 0.5448], ["O", 0.9302, 0.3769, 0.9895], ["O", 0.004, 0.7372, 0.1329], ["O", 0.0286, 0.1227, 0.2094]]}, "structure_after_r2scan": {"lattice_angstrom": [[11.546, -0.115, -0.012], [-0.115, 11.574, 0.123], [-0.012, 0.123, 11.544]], "sites_fractional": [["O", 0.2401, 0.1144, 0.8188], ["O", 0.6503, 0.2717, 0.4597], ["O", 0.6408, 0.9758, 0.7739], ["O", 0.5929, 0.5162, 0.6991], ["Al", 0.7443, 0.1429, 0.4424], ["B", 0.3935, 0.0738, 0.6004], ["Al", 0.0349, 0.9514, 0.4436], ["Al", 0.4703, 0.2842, 0.0909], ["O", 0.246, 0.7165, 0.9792], ["O", 0.4011, 0.6527, 0.3466], ["B", 0.2427, 0.8288, 0.4575], ["B", 0.3529, 0.3341, 0.8798], ["B", 0.7093, 0.3728, 0.4173], ["O", 0.8453, 0.6746, 0.2789], ["O", 0.9945, 0.5389, 0.0779], ["O", 0.7471, 0.7612, 0.481], ["O", 0.5479, 0.4081, 0.0846], ["Al", 0.2461, 0.6401, 0.6502], ["Al", 0.2851, 0.8971, 0.2374], ["Al", 0.2882, 0.3425, 0.315], ["O", 0.0454, 0.1253, 0.7486], ["Al", 0.0166, 0.1886, 0.3461], ["Al", 0.7671, 0.9068, 0.5651], ["Al", 0.8474, 0.0343, 0.0078], ["O", 0.2357, 0.7952, 0.3433], ["Al", 0.4541, 0.4593, 0.6734], ["Al", 0.1189, 0.8058, 0.8003], ["Al", 0.1506, 0.0615, 0.1629], ["O", 0.5428, 0.1618, 0.1285], ["O", 0.8797, 0.1945, 0.4047], ["O", 0.7824, 0.6113, 0.6709], ["O", 0.7801, 0.4865, 0.8804], ["O", 0.2936, 0.4824, 0.3712], ["Al", 0.9143, 0.8041, 0.0199], ["O", 0.4156, 0.8386, 0.1854], ["B", 0.9582, 0.1637, 0.8197], ["O", 0.0206, 0.6927, 0.7354], ["O", 0.9768, 0.4911, 0.7684], ["Al", 0.6886, 0.5792, 0.8014], ["B", 0.5919, 0.7168, 0.9173], ["O", 0.1018, 0.3678, 0.1148], ["O", 0.589, 0.8173, 0.352], ["O", 0.9611, 0.6907, 0.4962], ["Al", 0.2735, 0.9053, 0.6391], ["Al", 0.8685, 0.7853, 0.3868], ["Al", 0.9804, 0.6064, 0.2226], ["Al", 0.4969, 0.2646, 0.483], ["O", 0.8312, 0.8411, 0.6922], ["B", 0.2886, 0.6498, 0.0672], ["O", 0.3355, 0.3188, 0.1687], ["O", 0.5445, 0.7963, 0.9796], ["O", 0.2567, 0.3722, 0.9301], ["O", 0.6049, 0.8652, 0.5599], ["O", 0.8017, 0.8924, 0.2739], ["O", 0.7699, 0.4968, 0.1457], ["O", 0.1485, 0.8763, 0.5119], ["O", 0.1614, 0.2624, 0.3475], ["O", 0.9968, 0.8831, 0.3064], ["Al", 0.6745, 0.5666, 0.5709], ["O", 0.3932, 0.9928, 0.9893], ["Al", 0.8938, 0.3873, 0.8377], ["Al", 0.6574, 0.9428, 0.2824], ["B", 0.0594, 0.5702, 0.7537], ["O", 0.1657, 0.6399, 0.5189], ["O", 0.818, 0.8988, 0.9358], ["O", 0.7364, 0.3704, 0.3029], ["O", 0.2587, 0.0388, 0.2858], ["Al", 0.7381, 0.8747, 0.8104], ["O", 0.3829, 0.5871, 0.0746], ["O", 0.5703, 0.6533, 0.496], ["O", 0.3717, 0.5725, 0.6089], ["O", 0.7338, 0.1099, 0.0628], ["O", 0.0892, 0.0887, 0.4431], ["O", 0.4149, 0.9814, 0.6731], ["Al", 0.3189, 0.1089, 0.946], ["O", 0.9444, 0.11, 0.9244], ["O", 0.1721, 0.5524, 0.7483], ["O", 0.2151, 0.1503, 0.0538], ["Al", 0.4206, 0.5512, 0.4624], ["Al", 0.8951, 0.7106, 0.6436], ["O", 0.7191, 0.0524, 0.5688], ["O", 0.5912, 0.6497, 0.1769], ["Al", 0.4965, 0.7328, 0.2638], ["O", 0.6025, 0.967, 0.1389], ["O", 0.0478, 0.8171, 0.934], ["O", 0.2469, 0.7719, 0.7222], ["O", 0.1507, 0.9505, 0.7379], ["B", 0.6289, 0.0903, 0.1089], ["Al", 0.7431, 0.6471, 0.1707], ["Al", 0.2386, 0.1346, 0.4102], ["O", 0.3727, 0.2397, 0.3979], ["B", 0.6192, 0.7728, 0.476], ["Al", 0.4839, 0.9039, 0.0572], ["Al", 0.2223, 0.3042, 0.0627], ["Al", 0.2444, 0.6281, 0.3179], ["O", 0.8982, 0.9112, 0.4888], ["O", 0.4922, 0.1409, 0.5804], ["O", 0.8919, 0.2533, 0.7822], ["B", 0.1437, 0.0673, 0.7725], ["Al", 0.5798, 0.0002, 0.6405], ["O", 0.925, 0.4623, 0.2762], ["O", 0.8101, 0.6799, 0.0327], ["Al", 0.5229, 0.5487, 0.068], ["O", 0.6579, 0.07, 0.3459], ["O", 0.0818, 0.6214, 0.3421], ["O", 0.4078, 0.2424, 0.948], ["O", 0.5812, 0.5979, 0.9324], ["O", 0.3392, 0.828, 0.5205], ["Al", 0.8481, 0.5235, 0.0134], ["B", 0.0663, 0.6476, 0.4581], ["O", 0.1822, 0.9132, 0.1255], ["O", 0.9205, 0.9405, 0.1126], ["O", 0.4764, 0.4114, 0.5247], ["B", 0.8165, 0.4385, 0.2468], ["O", 0.7274, 0.4644, 0.4826], ["O", 0.669, 0.7352, 0.8261], ["Al", 0.136, 0.7787, 0.0647], ["B", 0.912, 0.9171, 0.2287], ["B", 0.0171, 0.4224, 0.062], ["O", 0.4017, 0.3696, 0.7791], ["O", 0.2201, 0.6605, 0.1676], ["O", 0.2892, 0.0731, 0.548], ["O", 0.9317, 0.3808, 0.9883], ["O", 0.0052, 0.7383, 0.133], ["O", 0.0258, 0.1162, 0.2156]]}, "run_times": ["r²SCAN and HSE06 on the channel's crystal in our DFT code (8 atoms): 8 s on 16 vCPUs (Intel Xeon).", "melt, quench and vibrations of the glass with PET-MAD, 6 runs (125 atoms): 1,975 to 2,068 s each on 4 vCPUs (AMD EPYC).", "r²SCAN relaxation of the glass in our DFT code, 6 runs (125 atoms): 173 to 475 s each on 16 vCPUs (AMD EPYC, Intel Xeon).", "levels of the glass in our DFT code, once with HSE06 and twice with dielectric-dependent PBE0, 6 runs (125 atoms): 209 to 806 s each on 16 vCPUs (AMD EPYC).", "melt and quench of the insulator on the channel with PET-MAD, 10 runs (295 atoms): 1,276 to 2,030 s each on 16 vCPUs (AMD EPYC).", "r²SCAN relaxation of the stack in our DFT code, 10 runs (391 atoms): 127 to 866 s each on 16 vCPUs (AMD EPYC, Intel Xeon)."]}